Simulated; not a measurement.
{"formula": "Cs2SrCaAs2", "space_group": "P-4m2", "property": "refractive index and optical absorption", "method": {"name": "r²SCAN+rVV10 by independent particles, moved to HSE06's gap, without excitons, local fields, phonons or spin–orbit coupling", "program": "dft", "known_error": "In our tests on 54 crystals with direct gaps over 1.2 eV, it missed the refractive index measured below the gap by 3% on average, while Abbe numbers were about a quarter too high, and absorption near the edge was often only half the measured."}, "notes": ["The onsets share the error of HSE06's gap. In our tests on 150 semiconductors to which it gave 1 to 4 eV, HSE06 missed the measured gap by 0.3 eV on average, and was up to about 1 eV too narrow in ionic ones.", "The remaining notes are on the crystal's structure and ground state.", "The gap in r²SCAN+rVV10 is typically 20 to 30% too narrow, by our tests."], "structure": {"cell": {"a": 5.291, "c": 8.228}, "sites": [["Cs", "2g", 0, 0.5, 0.3762], ["Sr", "1a", 0, 0, 0], ["Ca", "1b", 0.5, 0.5, 0], ["As", "2g", 0, 0.5, 0.8169]], "relaxed_in": "r²SCAN+rVV10", "starting_structure": "a calculated one from the Open Quantum Materials Database"}, "values": {"refractive_index_at_long_wavelengths": 2.4, "electronic_permittivity": 5.77, "refractive_index_at_589_nm": 2.77, "refractive_index_at_589_nm_by_polarisation": {"across c": 2.76, "along c": 2.79}, "birefringence_at_long_wavelengths": 0.019, "birefringence_at_589_nm": 0.03, "abbe_number": null, "onset_of_direct_absorption_at_1_per_μm_eV": 2.32, "onset_above_band_gap_eV": 0.36, "onset_of_direct_absorption_at_10_per_μm_eV": 2.67, "direct_absorption_at_589_nm_per_μm": 0, "efficiency_of_an_ideal_solar_cell_0.5_μm_thick_by_direct_absorption_percent": 13.3}, "ground_state": {"method": "r²SCAN+rVV10", "program": "dft", "energy_above_hull_meV_per_atom": 12, "magnetic_order": "none"}, "notes_on_the_results": {"notes": ["Every transition is moved up by 0.30 eV, which makes the least direct gap 2.12 eV, as in HSE06. The band gap in HSE06 is 1.95 eV, and without phonons nothing is absorbed between the two.", "The transition across r²SCAN+rVV10's least direct gap, at Γ, is weak: its Kane energy 2|p|²/m is 0.06 eV, as a mean over polarisations (0.09 across c and 0.00 along c). That is summed over the 2 transitions within about 0.03 eV of the lowest. The first transition at that point whose mean Kane energy is 1 eV or more lies 0.16 eV higher.", "Some polarisation reaches 1 per μm at 2.29 eV, and at 2.55 eV all of them do, a spread of 0.26 eV. By axis, it is first reached at 2.29 eV across c and 2.55 eV along c.", "Up to 9 eV, the mean ε₂, smoothed by 0.1 eV, has a peak of 10 at 4.4 eV.", "The mean index rises by 0.4796 from 656 to 486 nm, for an Abbe number of 3.7, which doesn't count, since the crystal absorbs at or near those wavelengths.", "Sunlight (AM1.5G) offers 15.7 mA/cm² above the band gap of 1.95 eV, of which a film 500 nm thick on a mirror, with no reflection at its front, absorbs 8.8 by direct transitions. With only the radiative loss of a perfect absorber with that gap, a film's efficiency would be 13.3%."]}, "run_times": {"this_property": ["HSE06 single point with band energies (6 atoms, 75 k-points, bands at 6 k-points): 27 s on 16 vCPUs (Intel Xeon).", "r²SCAN+rVV10 single point with independent-particle optics (6 atoms, 72 k-points, 84 bands, k·p interpolation between the k-points): 63 s on 4 vCPUs (Intel Xeon).", "r²SCAN+rVV10 single point with independent-particle optics (6 atoms, 72 k-points, 1 k-point for the optics, 24 empty bands): 25 s on 4 vCPUs (Intel Xeon).", "Together these used 13 vCPU-minutes."]}}